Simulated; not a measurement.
{"formula": "ScPdCuSn", "space_group": "F-43m", "property": "plasma frequency and Fermi velocity", "method": {"name": "r²SCAN", "program": "The DFT code and BoltzTraP2 26.3.1", "known_error": "In our tests on 28 metals, its plasma frequencies missed the measured ones by 13% in the median and were mostly too high, most of all in the magnets Fe and FeSn, at 1.7 and 2.6 times the measured."}, "notes": ["BoltzTraP2 interpolated the bands from 120 irreducible k-points. The sums over the Fermi surface are at 300 K, without spin–orbit coupling. The plasma frequency is Drude's, unscreened. All electrons are taken to have one mean free path λ, which isn't calculated. Correlations that make electrons heavier are left out."], "values": {"plasma_frequency_eV": 4.33, "rms_fermi_velocity_1e5_m_per_s": 6.0, "resistivity_times_mean_free_path_1e-16_ohm_m2": 16.1}, "structure": {"cell": {"a": 6.465}, "sites": [["Sc", "4a", 0, 0, 0], ["Pd", "4c", 0.25, 0.25, 0.25], ["Cu", "4d", 0.75, 0.75, 0.75], ["Sn", "4b", 0.5, 0.5, 0.5]], "relaxed_in": "r²SCAN", "starting_structure": "a calculated one from the Open Quantum Materials Database"}, "ground_state": {"method": "r²SCAN", "program": "dft", "energy_above_hull_meV_per_atom": 46, "magnetic_order": "none"}, "notes_on_the_results": {"notes": ["On their own k-mesh, these sums have 0.34 states per eV and atom at the Fermi level."]}, "run_times": {"this_property": ["r²SCAN single point with band energies, 3 runs (4 atoms, 9×9×9 k-mesh): from 8 s (bands at 47 k-points) to 19 s (bands at 320 k-points) on 4 vCPUs (AMD EPYC), summing to 37 s.", "BoltzTraP2, band interpolation and Boltzmann transport, 2 runs (4 atoms, 4 bands): 11 s (47 irreducible k-points) and 11 s (120 irreducible k-points) on 4 vCPUs (AMD EPYC).", "Together these used 3.9 vCPU-minutes."]}}